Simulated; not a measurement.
{"formula": "Cs2KZnF6", "space_group": "Fm-3m", "property": "electric field gradients and quadrupole couplings", "method": {"name": "r²SCAN", "program": "dft", "known_error": "In our tests on 74 crystals, none a known magnet or with a U, 83 quadrupole couplings lay typically 10% from the measured ones, but small ones can be far off, and in four salts with nearly degenerate d orbitals Fe's Mössbauer splittings were mostly 1.6 to 3 times too large."}, "notes": ["The gradients are for atoms at rest. Vzz is the tensor's principal value of largest size.", "The gradients are those of the magnetic state, whose order, uneven filling of the orbitals or slight distortion can give a site a gradient or an asymmetry that the structure's symmetry forbids. Where it makes a site's atoms differ, the largest is given.", "The remaining notes are on the crystal's structure and ground state.", "Without a U, r²SCAN can turn an insulating oxide or halide with moments into a metal.", "r²SCAN can give a metal moments that are too large, or that the real one lacks, and can choose the wrong order."], "caution": "The crystal's structure or ground state is in some doubt; see the notes after the results.", "values": {"sites": {"Cs": {"Vzz_1e21_V_per_m2": 0.0}, "K": {"Vzz_1e21_V_per_m2": 0.0}, "Zn": {"Vzz_1e21_V_per_m2": 0.0}, "F": {"Vzz_1e21_V_per_m2": 12.3, "asymmetry": 0.0, "Vzz_axis": "along ⟨100⟩ (towards a neighbouring Zn)"}}}, "structure": {"cell": {"a": 9.001}, "sites": [["Cs", "8c", 0.25, 0.25, 0.25], ["K", "4a", 0, 0, 0], ["Zn", "4b", 0.5, 0.5, 0.5], ["F", "24e", 0.2836, 0, 0]], "relaxed_in": "r²SCAN", "starting_structure": "a calculated one from the Alexandria database"}, "ground_state": {"method": "r²SCAN", "program": "dft", "energy_above_hull_meV_per_atom": 0, "magnetic_order": "ferromagnetic", "kind_of_order_is_decided_in_this_method": false}, "notes_on_the_results": {"notes": ["Among the atoms of F, Vzz lies along 3 different directions.", "By Löwdin's projections, F's p orbital along the axis of Vzz holds 1.78 electrons, and the two across it 1.93 each on average. These counts move charge from anions to cations, so they compare only between sites with like neighbours, and to about 0.03 electron. In our tests an imbalance of under 0.2 electron followed the gradient poorly.", "The remaining notes are on the crystal's structure and ground state.", "The magnetic order is undecided, since the lowest states are too close to rank with confidence.", "The Zn ions lie on a symmetry axis and, by a rough count from the net moment, may have their d level partly filled. Uniform strains that split it led to no clearly lower state, but no run started from a Jahn–Teller distortion that alternates from ion to ion. So r²SCAN could have missed a gap that needs such a distortion, or an order of the orbitals or charges."]}, "run_times": {"this_property": ["r²SCAN single point with electric field gradients, 2 runs (10 atoms, spin-polarised): 11 s (1,024 k-points) and 16 s (13×13×13 k-mesh) on 16 vCPUs (AMD EPYC).", "r²SCAN single point (10 atoms, 8×8×8 k-mesh, spin-polarised): 20 s on 4 vCPUs (AMD EPYC).", "Together these used 8.5 vCPU-minutes."]}}